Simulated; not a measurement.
{"formula": "YAuSnSe3", "space_group": "Pnma", "property": "band gap", "method": {"name": "HSE06, without phonons or spin–orbit coupling, but for the values that name the coupling", "program": "dft", "known_error": "In our tests on 27 semiconductors to which it gave under 1 eV, HSE06 missed the measured gap by 0.2 eV on average."}, "notes": ["HSE06's band edges were sought on its k-mesh, at points where the ground state's bands lie at or near their edges, and where its own levels pointed to a narrower gap. So a place that symmetry doesn't fix is usually taken from those bands, and is only rough.", "The change that spin–orbit coupling makes to the gap is from HSE06 made self-consistent with it.", "Coordinates of k are in the reciprocal axes of the conventional cell."], "caution": "The crystal's structure or ground state is in some doubt; see the notes after the results.", "values": {"band_gap_eV": 0.51, "gap_type": "indirect", "valence_top_at": "Γ", "conduction_bottom_at": "near k = (0, 0.46, 0)", "least_direct_gap_eV": 1.26, "least_direct_gap_at": "Γ", "band_gap_with_spin_orbit_eV": 0.47, "least_direct_gap_with_spin_orbit_eV": 1.23}, "structure": {"cell": {"a": 10.211, "b": 4.11, "c": 15.021}, "sites": [["Y", "4c", 0.1735, 0.25, 0.0326], ["Au", "4c", 0.1961, 0.25, 0.3473], ["Sn", "4c", 0.502, 0.25, 0.7951], ["Se", "4c", 0.144, 0.25, 0.5049], ["Se", "4c", 0.3099, 0.25, 0.2049], ["Se", "4c", 0.4915, 0.25, 0.6107]], "relaxed_in": "r²SCAN+rVV10", "starting_structure": "a calculated one from the Open Quantum Materials Database"}, "ground_state": {"method": "r²SCAN+rVV10", "program": "dft", "energy_above_hull_meV_per_atom": 43, "band_gap_eV": 0.28, "band_gap_with_spin_orbit_eV": 0.24, "magnetic_order": "none"}, "notes_on_the_results": {"notes": ["The remaining notes are on the crystal's structure and ground state.", "The crystal's relaxation moved far from the starting structure."]}, "run_times": {"this_property": ["HSE06 single point with band energies (24 atoms, 24 k-points, bands at 5 k-points): 58 s on 32 vCPUs (Intel Xeon).", "HSE06 single point with band energies (24 atoms, 6 k-points, bands at 1 k-point): 19 s on 16 vCPUs (AMD EPYC).", "HSE06+SOC single point with band energies (24 atoms, 6 k-points, bands at 1 k-point): 86 s on 32 vCPUs (AMD EPYC).", "Together these used 82 vCPU-minutes."]}}